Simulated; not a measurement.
{"formula": "CrN", "space_group": "Fm-3m", "property": "the band gap in the modified Becke–Johnson potential, a semilocal stand-in for a hybrid", "method": {"name": "the mBJ potential, starting from the crystal as relaxed in r²SCAN", "program": "VASP 6.6.1", "run_in": "mBJ", "in_general": "Tran and Blaha's potential (2009) is made for gaps. It is self-consistent on the ground state's structure and magnetic order, without spin–orbit coupling. In our tests against measured gaps, it erred by 0.2 eV without bias for 29 common s–p semiconductors, where r²SCAN was 0.55 too low. mBJ averaged 0.7 too low for wide-gap insulators, 0.4 for empty d shells and 1.3 for copper(I). Open d shells can be far off. VASP gives the potential and its levels, and our own scripts find the band edges.", "caveats": ["The authors of mBJ fitted its two parameters to the measured band gaps of 23 solids, and this crystal may have been among them."]}, "values": {"band_gap_in_mBJ_in_eV": 0.98, "excess_of_the_least_direct_gap_over_the_band_gap_in_mBJ_in_eV": 0.35}, "structure": {"cell": {"a": 4.142}, "sites": [["Cr", "4a", 0, 0, 0], ["N", "4b", 0.5, 0.5, 0.5]], "relaxed_in": "r²SCAN", "starting_structure": "a measured one from the Crystallography Open Database"}, "notes_on_the_results": {"notes": ["Band gap in mBJ, by VASP, on the structure and in the magnetic order that r²SCAN gave: 0.98 eV, indirect. The least direct gap is 1.33 eV. That is in the zone of the magnetic cell, which is 4 times as large as the crystal's primitive cell and folds its bands.", "The potential's strength c, which follows from the cell's mean of |∇ρ|/ρ, is 1.33. Becke and Johnson's own potential has c = 1.", "Band gap in r²SCAN itself, by our DFT code in the ground state: 0.28 eV, indirect.", "Moments within atomic spheres in mBJ: Cr 2.29 μB (r²SCAN has 2.33)."]}, "run_times": {"this_calculation": ["VASP, mBJ ground state and band-edge search, including its r²SCAN start (8 atoms, 240 k-points, spin-polarised): 3.5 min on 16 vCPUs (AMD EPYC)."]}}